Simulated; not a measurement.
{"series": "CH2C(C)CH2*, on the clean faces of conductors", "what_changes": "the face", "about": "These values are gathered from the members' own records, and the series may have further members that aren't given here. A pair of members is compared in the methods that have both. The methods disagree on it if two put it in opposite orders, each by more than any stated margin, and it's otherwise too close to tell if one is within that margin. Signs are counted likewise. A percentage is null where the mean size is within the margin. Agreement between methods doesn't show that they're right.", "quantities": [{"quantity": "the energy of 4 CH4(g) → CH2C(C)CH2* + 6 H2(g), in eV", "methods_and_checks": ["Plane-wave PAW DFT. rev-vdW-DF2 made the structures and vibrations, from starts that learned potentials proposed, and r²SCAN+rVV10, optB88-vdW and RPBE are single points on those structures. optB88-vdW is close kin to rev-vdW-DF2, so their agreement shows little, and RPBE has no dispersion, so it binds large fragments too weakly. A star marks what is adsorbed. Each fragment is alone in its cell on a clean face, where a film that grows is crowded and rough. Energies are electronic, with no zero-point energy unless they say so. Against 9 binding energies of H, O and small molecules on Ru, Rh and Ir, derived from measurements, the mean absolute error was 0.33 eV (29% of the mean size) in rev-vdW-DF2, 0.49 (43%) in r²SCAN+rVV10, 0.33 (29%) in optB88-vdW and 0.29 (25%) in RPBE. In rev-vdW-DF2, all of them were too strong. RPBE's error is mostly that of NH₃ and two alkanes, which it binds too weakly or not at all. In rev-vdW-DF2, 7 differences between them of over 0.2 eV (0.61 on average) were 25% off, and 100% had the right sign. So rev-vdW-DF2 missed our pass mark (0.2 eV and 25%, with differences under 50% off and 85% right in sign). Trends between faces are barely tested. No measured case had a halogen, a precursor or a large ligand, or was on Mo or a compound."], "members": [{"member": "Al₃Ta(110)", "rev-vdW-DF2": 4.46, "r²SCAN+rVV10": 5.12, "optB88-vdW": 4.37, "RPBE": 5.75}, {"member": "D0₂₃-ZrAl₃(110)", "rev-vdW-DF2": 4.03, "r²SCAN+rVV10": 4.62, "optB88-vdW": 3.94, "RPBE": 5.33}, {"member": "Mo(111)", "rev-vdW-DF2": 2.86, "r²SCAN+rVV10": 3.21, "optB88-vdW": 2.96, "RPBE": 4.33}, {"member": "NiAl(100)", "rev-vdW-DF2": 3.04, "r²SCAN+rVV10": 3.47, "optB88-vdW": 2.91, "RPBE": 4.31}, {"member": "Ni₂Al₃(10-11)", "rev-vdW-DF2": 3.39, "r²SCAN+rVV10": 3.74, "optB88-vdW": 3.28, "RPBE": 4.57}, {"member": "Ru(0001)", "rev-vdW-DF2": 3.2, "r²SCAN+rVV10": 3.51, "optB88-vdW": 3.3, "RPBE": 4.75}, {"member": "Ru(10-11)", "rev-vdW-DF2": 2.68, "r²SCAN+rVV10": 2.95, "optB88-vdW": 2.83, "RPBE": 4.22}, {"member": "Ru(10-15)", "rev-vdW-DF2": 2.1, "r²SCAN+rVV10": 2.38, "optB88-vdW": 2.21, "RPBE": 3.67}, {"member": "tetragonal MoSi₂(112)", "rev-vdW-DF2": 3.83, "r²SCAN+rVV10": 4.3, "optB88-vdW": 3.75, "RPBE": 4.98}, {"member": "β-Mo₂N(001)", "rev-vdW-DF2": 2.6, "r²SCAN+rVV10": 3.01, "optB88-vdW": 2.65, "RPBE": 4.12}, {"member": "ε-TaN(10-11)", "rev-vdW-DF2": 3.24, "r²SCAN+rVV10": 3.59, "optB88-vdW": 3.14, "RPBE": 4.59}, {"member": "η₂-CuAl(001)", "rev-vdW-DF2": 4.24, "r²SCAN+rVV10": 4.8, "optB88-vdW": 4.1, "RPBE": 5.5}, {"member": "θ-CuAl₂(001)", "note": "It moves an atom of the slab by 0.76 Å, so it doesn't simply lie on the face as that was cut.", "rev-vdW-DF2": 3.89, "r²SCAN+rVV10": 4.41, "optB88-vdW": 3.7, "RPBE": 4.97}], "agreement": {"margin": 0.05, "all methods but RPBE": {"on_each_member's_sign": {"agree": 13, "disagree": 0}, "on_each_pair's_order": {"agree": 72, "disagree": 2, "too_close_to_tell": 4}}, "all methods": {"on_each_member's_sign": {"agree": 13, "disagree": 0}, "on_each_pair's_order": {"agree": 71, "disagree": 3, "too_close_to_tell": 4}}, "r²SCAN+rVV10 against rev-vdW-DF2": {"on_each_member's_sign": {"agree": 13, "disagree": 0}, "on_each_pair's_order": {"agree": 75, "disagree": 1, "too_close_to_tell": 2}, "mean_difference": 0.427, "mean_absolute_difference_as_percent_of_the_mean_size": 12.7, "mean_absolute_difference_in_changes_between_members_as_percent_of_their_mean_size": 17.5}, "optB88-vdW against rev-vdW-DF2": {"on_each_member's_sign": {"agree": 13, "disagree": 0}, "on_each_pair's_order": {"agree": 74, "disagree": 0, "too_close_to_tell": 4}, "mean_difference": -0.0323, "mean_absolute_difference_as_percent_of_the_mean_size": 3.3, "mean_absolute_difference_in_changes_between_members_as_percent_of_their_mean_size": 15.8}, "RPBE against rev-vdW-DF2": {"on_each_member's_sign": {"agree": 13, "disagree": 0}, "on_each_pair's_order": {"agree": 73, "disagree": 1, "too_close_to_tell": 4}, "mean_difference": 1.35, "mean_absolute_difference_as_percent_of_the_mean_size": 40.2, "mean_absolute_difference_in_changes_between_members_as_percent_of_their_mean_size": 23.4}}}]}